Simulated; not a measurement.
{"formula": "V2FePt9", "space_group": "P4/mmm", "property": "magnetocrystalline anisotropy and orbital moments", "method": {"name": "r²SCAN with spin–orbit coupling, in the projected form, by second variation, summed by tetrahedra", "program": "dft", "known_error": "On 20 ferromagnetic metals in our tests, given their measured structures and orders, it had the measured easy direction for 16 and the anisotropy constant within a factor of two for 10, but another order can reverse its sign. r²SCAN has no unique form for spins that can tilt. On 60 random magnets with small cells, in the DFT code but with smearing, older PAW data and coarser k-meshes, the spin–orbit part in its multicollinear form, which we trust less, differed from the projected form's by a median of 21%, and had the other sign for 6. In the projected form, second variation came within 10% of self-consistent runs for 56 of the 58 of those that had both."}, "notes": ["These values belong to the calculated collinear order, which may well not be the real one, and another order would have others.", "In the calculated order, spins are parallel out to 3.88 Å, and opposed in all of the V–V pairs at 4.00 Å and in none of the Fe–V pairs at 5.48 Å. The real crystal's pattern can be another.", "With so heavy an element, second variation can be a third off a self-consistent result.", "The anisotropy is for 0 K, and includes the dipolar energy. We haven't tested the orbital moments against measurements.", "An element's sites are numbered as they come in the structure.", "The remaining notes are on the crystal's structure and ground state.", "r²SCAN can give a metal moments that are too large, or that the real one lacks, and can choose the wrong order."], "caution": "The crystal's structure or ground state is in some doubt; see the notes after the results.", "values": {"anisotropy_constant_MJ_per_m3": 5.07, "anisotropy_energy_meV_per_magnetic_atom": 1.9, "easy_axis": "c", "direction_is_clear_of_the_k_point_error": true, "orbital_moments_μB": {"spins along c": {"V": 0.068, "Fe": 0.078, "Pt1": 0.073, "Pt3": -0.046, "Pt4": 0.018}, "spins along a": {"V": 0.051, "Fe": 0.062, "Pt1": 0.061, "Pt3": -0.024, "Pt4": 0.018}}}, "structure": {"cell": {"a": 3.885, "c": 11.734}, "sites": [["V", "2g", 0, 0, 0.3297], ["Fe", "1a", 0, 0, 0], ["Pt", "1c", 0.5, 0.5, 0], ["Pt", "2e", 0, 0.5, 0.5], ["Pt", "2h", 0.5, 0.5, 0.3341], ["Pt", "4i", 0, 0.5, 0.1678]], "relaxed_in": "r²SCAN", "starting_structure": "a calculated one from the Alexandria database"}, "ground_state": {"method": "r²SCAN", "program": "dft", "energy_above_hull_meV_per_atom": 0, "magnetic_order": "antiferromagnetic", "kind_of_order_is_decided_in_this_method": false}, "notes_on_the_results": {"notes": ["Spin–orbit coupling is added to the collinear state by second variation. In r²SCAN the spin moments within atomic spheres are V ±1.48, Fe ±3.62, Pt1 ±0.31, Pt3 ±0.04, Pt4 ±0.15 μB. The magnetic atoms are taken to be those of V and Fe.", "The easy axis is c. Spins at right angles to it, along a, cost 1.87 meV per magnetic atom more, so K = 5.07 MJ/m³, to within about 0.13 from the k-points and how they are summed.", "In meV per magnetic atom, the energy along a less that along c is made of +1.95 from spin–orbit coupling in second variation with smearing, −0.03 from removing the smearing and −0.05 from the dipolar fields between the atoms (without a sample's shape). Half the change in each element's spin–orbit energy is V −0.08, Fe +0.07, Pt +2.24. That splits what two elements cause together equally between them, and would add up to the first part if second order were exact.", "Orbital moments are means over a site's atoms, projected on orthogonalised (Löwdin) atomic orbitals, in second variation, and positive where parallel to the atom's spin.", "The dipolar part is summed over the spin density of the run without spin–orbit coupling. It leaves out each atom's field on itself, taking an atom to be all the points that lie nearest to it.", "In its projected form, r²SCAN sees the spin density only along the direction that is being tested, so a tilt of the spins away from that direction has no exchange field.", "The finest k-mesh has 800 points. The directions' energies are summed on it by tetrahedra, which have no smearing but converge more slowly with the k-mesh. The density, the spin and orbital moments and the elements' shares have a Gaussian smearing of 0.1 eV. The PAW data and the cutoff, of 627 eV, are the defaults of the DFT code.", "The remaining notes are on the crystal's structure and ground state.", "The magnetic order is undecided, since the lowest states are too close to rank with confidence."]}, "run_times": {"this_property": ["r²SCAN single point (24 atoms, 100 k-points, spin-polarised): 46 s on 8 vCPUs (Intel Xeon).", "NumPy and SciPy, dipolar sum over the spin density: 11 s on 8 vCPUs (Intel Xeon).", "r²SCAN single point with force-theorem magnetic anisotropy, continued from the converged state, 2 runs (24 atoms, 100 k-points, spin-polarised): 2.6 min and 7.1 min (800-point k-mesh for the non-self-consistent bands) on 8 vCPUs (Intel Xeon).", "Together these used 85 vCPU-minutes."]}}